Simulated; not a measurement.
{"formula": "Bi2TeO6", "space_group": "P2_1/c", "property": "shifts of the vibrations at Γ with pressure", "method": {"name": "harmonic modes at Γ, from force constants by perturbation theory in r²SCAN, in cells with 2% less and more volume, with the shape and atoms relaxed", "program": "The DFT code, with our own scripts for the modes and their slopes", "known_error": "In our tests on 14 insulators without moments, half of 62 measured slopes, all under 10 cm⁻¹ per GPa, were met within 0.4, and nine in ten within 1.1."}, "notes": ["A Grüneisen parameter is −d ln ν/d ln V, and a slope is that times the frequency over the bulk modulus, both at zero pressure and 0 K.", "Under 50 cm⁻¹ neither a Grüneisen parameter nor a slope counts as a value, since a small error in the forces can change them much.", "In our tests, two codes' Grüneisen parameters differed by up to 0.15 for lines above 170 cm⁻¹, and mostly by up to 0.4 for those from 90 to 150, and none under 90 was compared. For a line near 90 cm⁻¹ that pressure softens fast, they were −5.9 and −4.4.", "Polar modes are taken at their transverse frequencies.", "The cell's angles change too, so the axes' changes needn't add up to the volume's.", "The vibrations are calculated without spin–orbit coupling, which can shift them with such heavy atoms.", "The remaining notes are on the crystal's structure and ground state.", "With spin–orbit coupling a gap in r²SCAN is usually too narrow, so it needn't be nearer the real one than the gap without."], "caution": "The crystal's structure or ground state is in some doubt; see the notes after the results.", "structure": {"cell": {"a": 5.453, "b": 6.813, "c": 9.426, "beta": 123.48}, "sites": [["Bi", "4e", 0.2901, 0.1055, 0.7693], ["Te", "2a", 0, 0, 0], ["O", "4e", 0.1354, 0.0913, 0.2248], ["O", "4e", 0.2648, 0.7799, 0.0977], ["O", "4e", 0.3117, 0.1455, 0.0067]], "relaxed_in": "r²SCAN", "starting_structure": "a calculated one from the Open Quantum Materials Database"}, "values": {"highest_mode_slope_cm-1_per_GPa": -0.8, "highest_mode_gruneisen_parameter": -0.03, "least_gruneisen_parameter_of_modes_from_50_cm-1": -0.7, "modes": [{"frequency_cm-1": 39, "symmetry": "Ag", "allowed_in": "Raman", "gruneisen_parameter": null, "slope_cm-1_per_GPa": null, "kinetic_energy_and_motion": "Bi 84%, O 16%"}, {"frequency_cm-1": 49, "symmetry": "Au", "allowed_in": "infrared", "gruneisen_parameter": null, "slope_cm-1_per_GPa": null, "kinetic_energy_and_motion": "Bi 73%, Te 17%"}, {"frequency_cm-1": 59, "symmetry": "Au", "allowed_in": "infrared", "gruneisen_parameter": -0.1, "slope_cm-1_per_GPa": -0.1, "kinetic_energy_and_motion": "Bi 84%"}, {"frequency_cm-1": 77, "symmetry": "Bg", "allowed_in": "Raman", "gruneisen_parameter": 1.2, "slope_cm-1_per_GPa": 3.2, "kinetic_energy_and_motion": "Bi 86%"}, {"frequency_cm-1": 82, "symmetry": "Bu", "allowed_in": "infrared", "gruneisen_parameter": 0.7, "slope_cm-1_per_GPa": 2.0, "kinetic_energy_and_motion": "Bi 74%, Te 20%"}, {"frequency_cm-1": 85, "symmetry": "Ag", "allowed_in": "Raman", "gruneisen_parameter": 1.7, "slope_cm-1_per_GPa": 5.1, "kinetic_energy_and_motion": "Bi 93%"}, {"frequency_cm-1": 98, "symmetry": "Bg", "allowed_in": "Raman", "gruneisen_parameter": 0.8, "slope_cm-1_per_GPa": 2.9, "kinetic_energy_and_motion": "Bi 85%, O 15%"}, {"frequency_cm-1": 110, "symmetry": "Ag", "allowed_in": "Raman", "gruneisen_parameter": 1.2, "slope_cm-1_per_GPa": 4.8, "kinetic_energy_and_motion": "Bi 93%"}, {"frequency_cm-1": 114, "symmetry": "Bu", "allowed_in": "infrared", "gruneisen_parameter": 1.1, "slope_cm-1_per_GPa": 4.4, "kinetic_energy_and_motion": "Te 41%, O 35%, Bi 23%; shifts TeO₆ groups"}, {"frequency_cm-1": 117, "symmetry": "Bg", "allowed_in": "Raman", "gruneisen_parameter": 0.9, "slope_cm-1_per_GPa": 3.8, "kinetic_energy_and_motion": "Bi 88%"}, {"frequency_cm-1": 128, "symmetry": "Au", "allowed_in": "infrared", "gruneisen_parameter": 0.0, "slope_cm-1_per_GPa": 0.0, "kinetic_energy_and_motion": "Te 47%, Bi 30%, O 23%; shifts TeO₆ groups"}, {"frequency_cm-1": 141, "symmetry": "Bg", "allowed_in": "Raman", "gruneisen_parameter": 1.0, "slope_cm-1_per_GPa": 5.0, "kinetic_energy_and_motion": "O 77%, Bi 23%; turns TeO₆ groups"}, {"frequency_cm-1": 156, "symmetry": "Au", "allowed_in": "infrared", "gruneisen_parameter": 0.4, "slope_cm-1_per_GPa": 2.2, "kinetic_energy_and_motion": "O 50%, Te 27%, Bi 23%; shifts TeO₆ groups"}, {"frequency_cm-1": 162, "symmetry": "Bu", "allowed_in": "infrared", "gruneisen_parameter": -0.1, "slope_cm-1_per_GPa": -0.8, "kinetic_energy_and_motion": "O 37%, Bi 32%, Te 31%; shifts TeO₆ groups"}, {"frequency_cm-1": 164, "symmetry": "Ag", "allowed_in": "Raman", "gruneisen_parameter": 0.8, "slope_cm-1_per_GPa": 4.8, "kinetic_energy_and_motion": "O 90%; turns TeO₆ groups"}, {"frequency_cm-1": 171, "symmetry": "Au", "allowed_in": "infrared", "gruneisen_parameter": -0.17, "slope_cm-1_per_GPa": -1.0, "kinetic_energy_and_motion": "Te 60%, O 31%; shifts TeO₆ groups"}, {"frequency_cm-1": 181, "symmetry": "Bu", "allowed_in": "infrared", "gruneisen_parameter": -0.7, "slope_cm-1_per_GPa": -4.4, "kinetic_energy_and_motion": "Te 43%, O 29%, Bi 28%; shifts TeO₆ groups"}, {"frequency_cm-1": 261, "symmetry": "Ag", "allowed_in": "Raman", "gruneisen_parameter": -0.41, "slope_cm-1_per_GPa": -3.7, "kinetic_energy_and_motion": "O 92%; turns TeO₆ groups"}, {"frequency_cm-1": 261, "symmetry": "Bu", "allowed_in": "infrared", "gruneisen_parameter": 0.42, "slope_cm-1_per_GPa": 3.8, "kinetic_energy_and_motion": "O 94%; bends TeO₆ groups"}, {"frequency_cm-1": 265, "symmetry": "Au", "allowed_in": "infrared", "gruneisen_parameter": 0.54, "slope_cm-1_per_GPa": 5.0, "kinetic_energy_and_motion": "O 87%; bends TeO₆ groups"}, {"frequency_cm-1": 273, "symmetry": "Bg", "allowed_in": "Raman", "gruneisen_parameter": 1.0, "slope_cm-1_per_GPa": 9.6, "kinetic_energy_and_motion": "O 96%; turns TeO₆ groups"}, {"frequency_cm-1": 284, "symmetry": "Ag", "allowed_in": "Raman", "gruneisen_parameter": -0.51, "slope_cm-1_per_GPa": -5.1, "kinetic_energy_and_motion": "O 93%; turns TeO₆ groups"}, {"frequency_cm-1": 293, "symmetry": "Bu", "allowed_in": "infrared", "gruneisen_parameter": 0.39, "slope_cm-1_per_GPa": 4.0, "kinetic_energy_and_motion": "O 80%, Te 18%; bends TeO₆ groups"}, {"frequency_cm-1": 306, "symmetry": "Au", "allowed_in": "infrared", "gruneisen_parameter": 0.39, "slope_cm-1_per_GPa": 4.2, "kinetic_energy_and_motion": "O 91%; bends TeO₆ groups"}, {"frequency_cm-1": 333, "symmetry": "Au", "allowed_in": "infrared", "gruneisen_parameter": 0.29, "slope_cm-1_per_GPa": 3.4, "kinetic_energy_and_motion": "O 56%, Te 41%; bends TeO₆ groups"}, {"frequency_cm-1": 339, "symmetry": "Bg", "allowed_in": "Raman", "gruneisen_parameter": -0.26, "slope_cm-1_per_GPa": -3.1, "kinetic_energy_and_motion": "O 93%; turns TeO₆ groups"}, {"frequency_cm-1": 340, "symmetry": "Bu", "allowed_in": "infrared", "gruneisen_parameter": 0.29, "slope_cm-1_per_GPa": 3.5, "kinetic_energy_and_motion": "O 58%, Te 41%; bends TeO₆ groups"}, {"frequency_cm-1": 404, "symmetry": "Bu", "allowed_in": "infrared", "gruneisen_parameter": -0.54, "slope_cm-1_per_GPa": -7.7, "kinetic_energy_and_motion": "O 91%; bends TeO₆ groups"}, {"frequency_cm-1": 404, "symmetry": "Ag", "allowed_in": "Raman", "gruneisen_parameter": -0.03, "slope_cm-1_per_GPa": -0.4, "kinetic_energy_and_motion": "O 98%; bends TeO₆ groups"}, {"frequency_cm-1": 407, "symmetry": "Bg", "allowed_in": "Raman", "gruneisen_parameter": 0.22, "slope_cm-1_per_GPa": 3.1, "kinetic_energy_and_motion": "O 99%; bends TeO₆ groups"}, {"frequency_cm-1": 439, "symmetry": "Au", "allowed_in": "infrared", "gruneisen_parameter": -0.35, "slope_cm-1_per_GPa": -5.5, "kinetic_energy_and_motion": "O 94%; bends TeO₆ groups"}, {"frequency_cm-1": 458, "symmetry": "Bg", "allowed_in": "Raman", "gruneisen_parameter": -0.39, "slope_cm-1_per_GPa": -6.3, "kinetic_energy_and_motion": "O 99%; bends TeO₆ groups"}, {"frequency_cm-1": 460, "symmetry": "Au", "allowed_in": "infrared", "gruneisen_parameter": -0.38, "slope_cm-1_per_GPa": -6.2, "kinetic_energy_and_motion": "O 84%; bends TeO₆ groups"}, {"frequency_cm-1": 460, "symmetry": "Ag", "allowed_in": "Raman", "gruneisen_parameter": -0.34, "slope_cm-1_per_GPa": -5.6, "kinetic_energy_and_motion": "O 99%; bends TeO₆ groups"}, {"frequency_cm-1": 473, "symmetry": "Bu", "allowed_in": "infrared", "gruneisen_parameter": -0.44, "slope_cm-1_per_GPa": -7.3, "kinetic_energy_and_motion": "O 84%; bends TeO₆ groups"}, {"frequency_cm-1": 491, "symmetry": "Ag", "allowed_in": "Raman", "gruneisen_parameter": -0.06, "slope_cm-1_per_GPa": -1.1, "kinetic_energy_and_motion": "O 99%; bends TeO₆ groups"}, {"frequency_cm-1": 500, "symmetry": "Bu", "allowed_in": "infrared", "gruneisen_parameter": -0.01, "slope_cm-1_per_GPa": -0.1, "kinetic_energy_and_motion": "O 85%; bends TeO₆ groups"}, {"frequency_cm-1": 519, "symmetry": "Au", "allowed_in": "infrared", "gruneisen_parameter": 0.01, "slope_cm-1_per_GPa": 0.2, "kinetic_energy_and_motion": "O 86%; bends TeO₆ groups"}, {"frequency_cm-1": 539, "symmetry": "Bg", "allowed_in": "Raman", "gruneisen_parameter": 0.07, "slope_cm-1_per_GPa": 1.4, "kinetic_energy_and_motion": "O 97%; bends TeO₆ groups"}, {"frequency_cm-1": 553, "symmetry": "Ag", "allowed_in": "Raman", "gruneisen_parameter": 0.23, "slope_cm-1_per_GPa": 4.5, "kinetic_energy_and_motion": "O 100%; stretches Te–O antisymmetrically"}, {"frequency_cm-1": 560, "symmetry": "Bg", "allowed_in": "Raman", "gruneisen_parameter": 0.27, "slope_cm-1_per_GPa": 5.2, "kinetic_energy_and_motion": "O 100%; stretches Te–O antisymmetrically"}, {"frequency_cm-1": 573, "symmetry": "Ag", "allowed_in": "Raman", "gruneisen_parameter": 0.17, "slope_cm-1_per_GPa": 3.5, "kinetic_energy_and_motion": "O 100%; stretches Te–O antisymmetrically"}, {"frequency_cm-1": 610, "symmetry": "Au", "allowed_in": "infrared", "gruneisen_parameter": 0.11, "slope_cm-1_per_GPa": 2.4, "kinetic_energy_and_motion": "O 91%; stretches Te–O antisymmetrically"}, {"frequency_cm-1": 614, "symmetry": "Bu", "allowed_in": "infrared", "gruneisen_parameter": 0.2, "slope_cm-1_per_GPa": 4.4, "kinetic_energy_and_motion": "O 89%; stretches Te–O antisymmetrically"}, {"frequency_cm-1": 615, "symmetry": "Au", "allowed_in": "infrared", "gruneisen_parameter": 0.23, "slope_cm-1_per_GPa": 5.0, "kinetic_energy_and_motion": "O 90%; stretches Te–O antisymmetrically"}, {"frequency_cm-1": 617, "symmetry": "Bu", "allowed_in": "infrared", "gruneisen_parameter": 0.12, "slope_cm-1_per_GPa": 2.6, "kinetic_energy_and_motion": "O 90%; stretches Te–O antisymmetrically"}, {"frequency_cm-1": 627, "symmetry": "Bg", "allowed_in": "Raman", "gruneisen_parameter": -0.17, "slope_cm-1_per_GPa": -3.7, "kinetic_energy_and_motion": "O 100%; stretches Te–O antisymmetrically"}, {"frequency_cm-1": 649, "symmetry": "Bu", "allowed_in": "infrared", "gruneisen_parameter": -0.01, "slope_cm-1_per_GPa": -0.2, "kinetic_energy_and_motion": "O 90%; stretches Te–O antisymmetrically"}, {"frequency_cm-1": 680, "symmetry": "Au", "allowed_in": "infrared", "gruneisen_parameter": 0.01, "slope_cm-1_per_GPa": 0.3, "kinetic_energy_and_motion": "O 87%; stretches Te–O antisymmetrically"}, {"frequency_cm-1": 690, "symmetry": "Bg", "allowed_in": "Raman", "gruneisen_parameter": -0.07, "slope_cm-1_per_GPa": -1.6, "kinetic_energy_and_motion": "O 99%; stretches Te–O symmetrically"}, {"frequency_cm-1": 691, "symmetry": "Ag", "allowed_in": "Raman", "gruneisen_parameter": -0.03, "slope_cm-1_per_GPa": -0.8, "kinetic_energy_and_motion": "O 100%; stretches Te–O symmetrically"}], "bulk_modulus_GPa": 28, "percent_change_of_axes_for_1_percent_of_volume": {"a": 0.18, "b": 0.45, "c": 0.42}}, "ground_state": {"method": "r²SCAN", "program": "dft", "energy_above_hull_meV_per_atom": 27, "magnetic_order": "none"}, "notes_on_the_results": {"notes": ["A separate calculation of its harmonic spectrum, by frozen waves, found no imaginary mode at its own wavevectors.", "The remaining notes are on the crystal's structure and ground state.", "The crystal's relaxation moved far from the starting structure.", "The crystal lies 27 meV per atom above another structure of this formula, one from our own calculations in space group P2_1/c too but with its atoms arranged differently.", "Another structure of this formula, one from the Materials Project in space group Cmce, lies 19 meV per atom below the crystal.", "Without spin–orbit coupling, a wide gap in r²SCAN of an oxide of Bi is typically within about 10% of the measured edge of absorption."]}, "run_times": {"this_property": ["r²SCAN relaxation in a fixed cell, 9 runs (18 atoms, 144 k-points): from 12 s (1 step) to 37 s (6 steps) on 16 vCPUs (AMD EPYC), summing to 3.6 min.", "r²SCAN DFPT Γ-point phonons with their ground state, 3 runs (18 atoms, 36 k-points): 27 to 89 s each on 16 vCPUs, summing to 2.7 min.", "Together these used 1.7 vCPU-hours."]}}